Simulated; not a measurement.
{"formula": "InWO4F", "space_group": "C2/m", "property": "electric field gradients and quadrupole couplings", "method": {"name": "r²SCAN", "program": "dft", "known_error": "In our tests on 74 crystals, 83 quadrupole couplings of various elements lay typically 10% from the measured ones, and within 25% four times in five, though small ones can be far off."}, "notes": ["The gradients are for atoms at rest. Vzz is the tensor's principal value of largest size. A coupling is the size of eQVzz/h, for the isotope's tabulated quadrupole moment Q (Stone, IAEA, INDC(NDS)-0833, 2021). A site's number counts its element's sites in the structure's order.", "Spin–orbit coupling is left out, which can move the gradients at and beside In and W. In our tests it moved some heavy elements' by next to nothing, and Bi's in Bi₂Se₃ by over half.", "We haven't compared a gradient at W with measurement, so the known error doesn't cover it.", "The remaining notes are on the crystal's structure and ground state.", "In a wide-gap oxide of Ti, V, Nb, Ta, Mo or W, the gap in r²SCAN is typically 0 to 15% below the measured edge of absorption, by our tests."], "caution": "Some of these results are doubtful; see the notes after them.", "structure": {"cell": {"a": 9.167, "b": 7.122, "c": 8.353, "beta": 118.08}, "sites": [["In", "4i", 0.1784, 0, 0.1911], ["W", "4i", 0.3625, 0, 0.7041], ["O", "4i", 0.2254, 0, 0.4672], ["O", "4i", 0.4315, 0, 0.2611], ["O", "8j", 0.1724, 0.2976, 0.1953], ["F", "4i", 0.0816, 0, 0.9074]], "relaxed_in": "r²SCAN", "starting_structure": "a calculated one from the Alexandria database"}, "values": {"sites": {"In": {"Vzz_1e21_V_per_m2": 3.59, "asymmetry": 0.17, "Vzz_axis": "at 50° to its shortest bond (to F)", "isotope": "115In", "quadrupole_coupling_size_MHz": 67.0, "highest_NQR_line_MHz": 11.1}, "W": {"Vzz_1e21_V_per_m2": -4.05, "asymmetry": 0.37}, "O1": {"Vzz_1e21_V_per_m2": 4.41, "asymmetry": 0.07, "isotope": "17O", "quadrupole_coupling_size_MHz": 2.73, "highest_NQR_line_MHz": 0.818}, "O2": {"Vzz_1e21_V_per_m2": 4.94, "asymmetry": 0.18, "isotope": "17O", "quadrupole_coupling_size_MHz": 3.06, "highest_NQR_line_MHz": 0.912}, "O3": {"Vzz_1e21_V_per_m2": 4.68, "asymmetry": 0.08, "isotope": "17O", "quadrupole_coupling_size_MHz": 2.89, "highest_NQR_line_MHz": 0.867}, "F": {"Vzz_1e21_V_per_m2": 7.58, "asymmetry": 0.97}}}, "ground_state": {"method": "r²SCAN", "program": "dft", "energy_above_hull_meV_per_atom": 29, "magnetic_order": "none"}, "notes_on_the_results": {"notes": ["By Löwdin's projections, In's p orbital along the axis of Vzz holds 0.34 electrons, and the two across it 0.36 each on average. These counts move charge from anions to cations, so they compare only between sites with like neighbours, and to about 0.03 electron. In our tests an imbalance of under 0.2 electron followed the gradient poorly.", "Where the asymmetry is near 1, Vzz's sign and axis say little."]}, "run_times": {"this_property": ["r²SCAN single point with electric field gradients (14 atoms, 189 k-points): 7 s on 16 vCPUs (AMD EPYC).", "r²SCAN single point (14 atoms, 189 k-points): 9 s on 16 vCPUs (AMD EPYC).", "Together these used 4.3 vCPU-minutes."]}}